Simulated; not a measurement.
{"formula": "Sc5TiC4", "space_group": "C2/m", "property": "magnetic ground state among collinear orders", "method": {"name": "r²SCAN", "program": "dft", "known_error": "On metals with no moment on V to Ni or in an f shell in our tests, it told rightly whether a magnet has a net moment or is an antiferromagnet in 4 of 7, gave moments to 7 of 18 that have no magnetic order, and made weak magnets' moments several times too large. Its competing phases and elements may have used any of our builds. Put on one zero, their energies agreed within 0.13 meV per atom in nine of ten, but about one magnetic run in fifty ended in another state."}, "notes": ["The moments are spins alone, and a site's is that within a sphere whose radius is about 0.4 of its atom's shortest bond.", "A label such as Sc1 counts that element's sites, in the structure's order.", "r²SCAN can give a metal moments that are too large, or that the real one lacks, and can choose the wrong order."], "caution": "Some of these results are doubtful; see the notes after them.", "structure": {"cell": {"a": 14.24, "b": 3.271, "c": 6.566, "beta": 102.77}, "sites": [["Sc", "2a", 0, 0, 0], ["Sc", "4i", 0.3339, 0, 0.6458], ["Sc", "4i", 0.3429, 0, 0.1927], ["Ti", "2c", 0, 0, 0.5], ["C", "4i", 0.1636, 0, 0.5845], ["C", "4i", 0.4984, 0, 0.7457]], "relaxed_in": "r²SCAN", "starting_structure": "a calculated one from the Alexandria database"}, "values": {"magnetic_order": "ferromagnetic", "kind_of_order_is_decided_in_this_method": false, "net_moment_μB_per_formula_unit": 1.07, "magnetisation_T": 0.084, "site_moments_μB": {"Sc1": 0.09, "Sc2": 0.04, "Sc3": 0.03}, "spin_polarisation_at_fermi_level_percent": -37, "list_of_orders": [{"order": "parallel spins", "energy_meV_per_magnetic_atom": 0}, {"order": "no moments", "energy_meV_per_magnetic_atom": 107}]}, "ground_state": {"method": "r²SCAN", "program": "dft", "energy_above_hull_meV_per_atom": 61}, "notes_on_the_results": {"notes": ["A rougher run with slight opposed spins ended close enough in energy to parallel spins that those may not be the lowest, so the kind of order isn't decided.", "By their coarse meshes of k-points, the list's energies can be several meV off.", "The polarisation is averaged over about 0.1 eV, and is negative since it favours the minority spin.", "This is the lowest state found from six collinear starts. The list's distances and energies, per magnetic atom, are from rougher runs with fewer k-points, on the structure relaxed from parallel spins. With the two compared states relaxed and with the full k-points, the best other state lies 100 meV per magnetic atom higher. Most of the moment lies outside the spheres of the atoms that count as magnetic, so these energies aren't couplings between those atoms' spins. One rougher run, whose opposed spins are slight within the atomic spheres, ended 43 meV per magnetic atom above parallel spins, and isn't counted among the other states. So parallel spins may lead by less or not at all. The atoms that count as magnetic here are 1/5 of the Sc."]}}